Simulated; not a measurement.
{"formula": "MgGeO3", "space_group": "Cmcm", "property": "self-trapping of a carrier as a small polaron", "of": {"carrier": "electron"}, "method": {"name": "r²SCAN supercell at one k-point, searched from several distortions in PBEsol, with the carrier's self-interaction avoided by taking its energy from an orbital of the distorted, neutral cell and its forces from a run with a twentieth of it, and corrected for the cell's size", "program": "VASP 6.6.1, with our DFT code for the permittivities, and pydefect 0.10.1 for the correction", "known_error": "In 34 cases in oxides and halides, of which only three were free holes, it agreed with measurement on whether a carrier traps itself."}, "notes": ["The supercell has 120 atoms, and its images lie 10.9 Å apart. In that cell, at one mean-value k-point, away from Γ, VASP relaxed two starting distortions with PBEsol, and then with r²SCAN the lowest that stayed localised. In r²SCAN, at that k-point, the undistorted cell's lowest empty orbital is 51% on O, 41% on Ge and 7% on Mg, counting only what lies within spheres about the atoms, which would miss much of it if it is s-like. The electron's level is the energy of the lowest empty orbital of the distorted, neutral cell.", "A starting distortion around a single atom was calculated for Ge, and for no other element.", "The remaining notes are on the crystal's structure and ground state.", "The gap in r²SCAN is typically 20 to 30% too narrow, by our tests."], "caution": "The crystal's structure or ground state is in some doubt; see the notes after the results.", "structure": {"cell": {"a": 2.809, "b": 9.342, "c": 6.931}, "sites": [["Mg", "4c", 0, 0.26, 0.25], ["Ge", "4a", 0, 0, 0], ["O", "4c", 0, 0.9169, 0.25], ["O", "8f", 0, 0.3691, 0.5599]], "relaxed_in": "r²SCAN", "starting_structure": "a calculated one from the Materials Project"}, "values": {"trapping_energy_eV": 0.0}, "ground_state": {"method": "r²SCAN", "program": "our DFT code", "energy_above_hull_meV_per_atom": 140, "magnetic_order": "none"}, "notes_on_the_results": {"notes": ["A localised electron is only metastable, and costs 0.44 eV more than a free one at the conduction-band bottom. So the trapping energy is given as 0. Its level lies 1.06 eV below that edge, and the distortion costs 1.50 eV.", "35% of its orbital is on one Ge, with 46% in all on six O nearby. The Ge's 6 bonds to O, of 1.91 Å, lengthen by between 0.09 and 0.14 Å.", "These energies already include pydefect's correction for the cell's small size, mostly for the ions' polarisation beyond it. It lowers the electron's energy by 0.40 eV and deepens its level by 0.82 eV, but those parts depend on the supercell, and only the totals belong to the crystal. The correction uses a high-frequency permittivity of 3.5 to 3.8 by axis, and a static permittivity of 11 to 36 by axis.", "The remaining notes are on the crystal's structure and ground state.", "The crystal lies 140 meV per atom above another structure of this formula, a measured one (COD 9000963) in space group C2/c."]}, "run_times": {"this_property": ["Our DFT code, r²SCAN single point (10 atoms, 120 k-points): 8 s on 4 vCPUs (AMD EPYC).", "Our DFT code, r²SCAN DFPT Γ-point phonons, permittivity and Born charges with their ground state (10 atoms, 120 k-points, further k-points of its own for the field's response): 12 s on 16 vCPUs (AMD EPYC).", "pydefect, finite-size charge corrections, 3 runs: 3 to 7 s each on 4 vCPUs (AMD EPYC), summing to 16 s."]}}